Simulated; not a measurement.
{"formula": "MgNb2O6", "space_group": "P4_2/mnm", "property": "relaxed structure and formation energy", "method": {"name": "r²SCAN", "program": "dft", "known_error": "On oxides and halides in our tests, it missed measured formation enthalpies by 0.07 eV per atom and volumes by 1% on average. Its competing phases and elements may have used any of our builds. Put on one zero, their energies agreed within 0.13 meV per atom in nine of ten, but about one magnetic run in fifty ended in another state."}, "notes": ["A learned potential took the relaxation's first steps, and DFT finished it. No distortion of lower symmetry was looked for, except any that an order of spins or orbitals brings, so the crystal may be unstable against one.", "The hull is built from a list of measured and predicted phases of these elements, in the same method. Most of those were relaxed by a learned potential and then loosely by DFT, which in a few left the potential's cell as it was.", "In our tests the cohesive energies of 22 transition metals missed by 0.4 eV per atom on average, and a compound carries its elements' errors in proportion.", "A label such as O1 counts that element's sites, in the structure's order.", "The formation energy is relative to hcp Mg, bcc Nb and O₂ molecules.", "The gap in r²SCAN is typically 20 to 30% too narrow, by our tests."], "structure": {"cell": {"a": 4.728, "c": 9.184}, "sites": [["Mg", "2a", 0, 0, 0], ["Nb", "4e", 0, 0, 0.3322], ["O", "4f", 0.3107, 0.3107, 0], ["O", "8j", 0.298, 0.298, 0.3247]], "relaxed_in": "r²SCAN", "before_relaxation": {"source": "a guess, made by putting other elements into another crystal's structure, and relaxing or resizing it with learned potentials", "space_group": "P4_2/mnm", "cell": {"a": 4.733, "c": 9.177}, "sites": [["Mg", "2a", 0, 0, 0], ["Nb", "4e", 0, 0, 0.3319], ["O", "4f", 0.3109, 0.3109, 0], ["O", "8j", 0.2985, 0.2985, 0.3247]]}}, "values": {"formation_energy_eV_per_atom": -2.956, "energy_above_hull_meV_per_atom": 36, "cohesive_energy_eV_per_atom": 6.47, "band_gap_eV": 2.62, "gap_is_direct": false, "least_direct_gap_eV": 2.66, "density_g_per_cm3": 4.95, "volume_Å3_per_atom": 11.41, "magnetic_order": "none", "dimensions_of_bonding": 3, "is_polar": false, "nearest_neighbours_Å": {"Nb–O": 1.98, "Mg–O": 2.08}, "neighbours": {"Mg": "6 O (2 at 2.08 and 4 at 2.10 Å) [MgO₆ octahedron, angles 80 to 100°]", "Nb": "6 O (2 at 1.98 and 4 at 1.99 Å) [NbO₆ octahedron, angles 79 to 97°]", "O1": "2 Nb at 1.99 Å and 1 Mg at 2.08 Å", "O2": "2 Nb at 1.98 and 1.99 Å and 1 Mg at 2.10 Å"}, "shortest_distances_of_other_pairs_Å": {"Mg–Nb": 3.05, "Nb–Nb": 3.08}, "lowest_mixture_of_other_formulas": [{"formula": "Nb2O5", "space_group": "C2/c", "share_of_atoms": 0.583, "formation_energy_eV_per_atom": -2.889, "structure_is_from": "the Materials Project"}, {"formula": "Mg4Nb2O9", "space_group": "P-3c1", "share_of_atoms": 0.417, "formation_energy_eV_per_atom": -3.001, "structure_is_from": "the Materials Project"}], "energy_above_that_mixture_meV_per_atom": -21}, "measured": ["Measured on MgNb2O6 (columbite, Pbcn): density 5.04 g/cm³.", "Measured on MgNb2O6 (magnocolumbite, Pbcn): density 4.99 g/cm³.", "Measured on MgNb2O6 (Pbcn): formation enthalpy -2576 kJ/mol (powder, DSC heat of reaction of MgO with Nb2O5).", "Measured on MgNb2O6 (Pbcn): formation enthalpy -2.966 eV/atom (powder, DSC heat of reaction of MgO with Nb2O5).", "Measured on MgNb2O6 (Pbcn): optical gap 4.2 eV (single crystal, 15 K, optical absorption edge).", "Measured on MgNb2O6 (Pbcn): volume 11.31 Å³/atom (diffraction)."], "notes_on_the_results": {"notes": ["Through its 6 O, Mg shares edges with 2 Nb, and corners with 8 Nb. Through its 6 O, Nb shares edges with 1 Mg and 1 Nb, and corners with 4 Mg and 4 Nb (Nb–O–Nb 135°).", "The crystal lies 36 meV per atom above another structure of this formula, a measured one (COD 9012222) in space group Pbcn. That structure has a formation energy of −2.993 eV per atom and 11.3 Å³ per atom, and is listed with 36 atoms in its primitive cell. On its own mesh of k-points, that structure's gap is 4.1 eV in r²SCAN.", "The relaxed crystal is itself among the listed phases, one built by analogy with a form of MgTa₂O₆.", "No moments survive from a start with parallel spins.", "The band gap is indirect, from Γ to a point near k = (0.21, 0, 0). At their nearest, the two edges' k-points lie 0.28 Å⁻¹ apart. The least direct gap lies at Γ. Here k is in the reciprocal axes of the conventional cell."]}, "run_times": {"relaxation_and_ground_state": ["The learned potential PET-MAD, first guess at the structure, which DFT may not use (18 atoms): 14 s on 4 vCPUs (AMD EPYC).", "r²SCAN single point, 2 runs (18 atoms): 11 s (192 k-points) and 14 s (75 k-points, spin-polarised) on 4 vCPUs (AMD EPYC).", "r²SCAN relaxation (18 atoms, 75 k-points, 5 steps): 14 s on 4 vCPUs (AMD EPYC).", "r²SCAN single point with band energies (18 atoms, 75 k-points, bands at 59 k-points): 7 s on 16 vCPUs (AMD EPYC).", "r²SCAN single point with band energies, 2 runs (18 atoms, 75 k-points): 7 s (bands at 7 k-points) and 9 s (bands at 16 k-points) on 4 vCPUs (AMD EPYC).", "Together these used 6.5 vCPU-minutes."]}}